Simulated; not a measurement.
{"formula": "Cs3Bi(AsO4)2", "space_group": "P-3m1", "property": "Bader charges", "method": {"name": "r²SCAN, with Bader's analysis of the density", "program": "our DFT code", "known_error": "In our tests on over 100 crystals, our DFT code's and VASP's mean charges of an element differed by 0.01 e in the median, and by about 0.3 e at most, in perchlorates, where our DFT code's match a calculation with all the electrons."}, "notes": ["A Bader charge is not an oxidation state: in a salt it's usually smaller, and in an alloy it also counts how the atoms share the space.", "Our own script averages the atoms' charges, and gives any maximum of the density on a bond between two like atoms of a non-metal or metalloid to those atoms.", "The values leave out spin–orbit coupling.", "The remaining notes are on the crystal's structure and ground state.", "With spin–orbit coupling a gap in r²SCAN is usually too narrow, so it needn't be nearer the real one than the gap without."], "values": {"mean_charges_e": {"Cs": 0.88, "Bi": 2.17, "As": 2.77, "O": -1.29}, "mean_basin_volumes_Å3": {"Cs": 34.3, "Bi": 17.4, "As": 7.7, "O": 17.5}}, "structure": {"cell": {"a": 6.071, "c": 8.631}, "sites": [["Cs", "1a", 0, 0, 0], ["Cs", "2d", "1/3", "2/3", 0.249], ["Bi", "1b", 0, 0, 0.5], ["As", "2d", "1/3", "2/3", 0.7238], ["O", "2d", "1/3", "2/3", 0.9165], ["O", "6i", 0.1801, 0.8199, 0.6586]], "relaxed_in": "r²SCAN", "starting_structure": "a calculated one from the Alexandria database"}, "ground_state": {"method": "r²SCAN", "program": "our DFT code", "energy_above_hull_meV_per_atom": 0, "magnetic_order": "none"}, "notes_on_the_results": {"notes": ["The remaining notes are on the crystal's structure and ground state.", "Without spin–orbit coupling, a wide gap in r²SCAN of an oxide of Bi is typically within about 10% of the measured edge of absorption."]}, "run_times": {"this_property": ["Our DFT code, r²SCAN single point with Bader charges (14 atoms, 144 k-points): 32 s on 4 vCPUs (Intel Xeon)."]}}